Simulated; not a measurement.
{"formula": "PaH3", "space_group": "Pm-3n", "property": "surface energy and work function", "of": {"face": "(1 0 0)", "terminations": ["2 H, with Pa at 0.36 Å beneath it as cut", "2 H, with Pa3H4 at 1.04 Å beneath it as cut"]}, "method": {"name": "r²SCAN on a slab", "program": "dft", "known_error": "In our r²SCAN tests on four faces of Fe and Ni, work functions were 0.25 to 1.0 eV too low, and Fe's mean surface energy matched measurement; other magnets' are untested."}, "notes": ["The slab was started in the crystal's magnetic order, and no other was tried at the face.", "Its f electrons can settle in other orbitals than the crystal's, which isn't checked directly. In our tests that moved a metal's surface energy by about 0.1 J/m², and made an oxide's far too high.", "The surface stress is rough: in our test on one face of a metal, it went from 0.8 to 1.9 N/m with the mesh and the thickness.", "The moments are sizes, for each element's outermost atoms, however deep those lie. Each is within a sphere whose radius is about 0.4 of its atom's shortest bond, so a change in that bond at the face changes the value by that alone.", "The cut breaks 31.1 Pa–H (2.28 to 2.37 Å) and 15.5 Pa–Pa (3.36 to 3.75 Å) bonds per nm², for the two new faces together.", "The slab's two sides differ, so its energy and stress are their means, and any pair of numbers is in the order of the terminations.", "The slab is bare and stoichiometric. A learned potential (PET-OMat) chose its cut and starting positions, from which r²SCAN relaxed it, with its middle held. A reconstruction may have been missed, and no other thickness was tried.", "The values leave out spin–orbit coupling.", "The remaining notes are on the crystal's structure and ground state.", "Few compounds of Pa have been made, so a missing competing phase is likelier than usual.", "A partly filled 5f shell has several states in r²SCAN, and a calculation can end in one that is up to 0.1 eV per atom above the lowest, with another gap and another ranking of the magnetic orders. In our tests, r²SCAN's volumes for metals with moments on uranium, plutonium or americium ran from 6% too small to 15% too large.", "The ground state's moments on protactinium are the spins alone, without the orbital moments that spin–orbit coupling brings. The real moments on protactinium, and their order, may be quite different, and in many such metals they vanish.", "DFT can miss strong correlation in the 5f bands of protactinium, so the real states at the Fermi level may be quite different.", "r²SCAN can give a metal moments that are too large, or that the real one lacks, and can choose the wrong order."], "caution": "Some of these results are doubtful; see the notes after them.", "values": {"mean_surface_energy_J_per_m2": 1.19, "work_function_eV": [2.93, 2.88], "mean_tensile_surface_stress_averaged_over_directions_N_per_m": 0.7, "outer_atoms_move_out_from_slab_middle_A": [{"H": -0.07}, {"H": -0.04}], "moment_within_spheres_of_topmost_atoms_μB": [{"Pa": 0.98}, {"Pa": 0.81}], "their_moment_within_spheres_in_the_crystal_μB": [{"Pa": 0.97}, {"Pa": 0.9}]}, "structure": {"cell": {"a": 6.711}, "sites": [["Pa", "2a", 0, 0, 0], ["Pa", "6c", 0.25, 0, 0.5], ["H", "24k", 0, 0.1544, 0.303]], "relaxed_in": "r²SCAN", "starting_structure": "a calculated one from the Materials Project", "slab": {"atoms": 64, "thickness_A": 13.4, "surface_cell": {"a": 6.71, "b": 6.71, "gamma": 90.0}}}, "ground_state": {"method": "r²SCAN", "program": "dft", "energy_above_hull_meV_per_atom": 0, "magnetic_order": "ferromagnetic"}, "notes_on_the_results": {"notes": ["The final run, on a finer mesh than the relaxation's, leaves forces of up to 0.16 eV/Å, so the moves are rough.", "Another cut of this face gives 1.17 J/m², as the mean of its two sides.", "The remaining notes are on the crystal's structure and ground state.", "Only estimates put some other structures of this formula higher, so one may still be lower. They rest partly on a stored DFT result in the DFT code's r²SCAN, and partly on a structure that a learned potential relaxed, and DFT didn't."]}, "run_times": {"this_property": ["The learned potential PET-OMat, first guess at the structure, which DFT may not use (32 atoms): 12 s on 4 vCPUs (AMD EPYC).", "The learned potential PET-OMat, screening and relaxations of candidate slabs, 5 runs: from 14 s (at most 96 atoms) to 3.5 min (at most 200 atoms, 5 faces) on 16 vCPUs (AMD EPYC), summing to 8.4 min.", "r²SCAN relaxation in a fixed cell, 5 runs (spin-polarised, cell with vacuum): from 3.5 min (64 atoms, 36 k-points, 6 steps) to 21 min (128 atoms, 18 k-points, 10 steps) on 16 vCPUs (AMD EPYC), summing to 52 min.", "r²SCAN single point, 8 runs (spin-polarised): from 69 s (32 atoms, 810 k-points) to 19 min (128 atoms, 36 k-points, cell with vacuum) on 16 vCPUs (AMD EPYC), summing to 53 min.", "Together these used 30 vCPU-hours.", "These runs were for 5 cuts of its faces together."]}}